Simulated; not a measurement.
{"molecule": "BHBr", "what": "The cross section and rate for the ionisation of bromohydridoboron by electrons, with its polarisability, in the gas", "formula": "HBBr", "about": "Each species is calculated as one molecule in vacuum, in its lowest form found. Molecules are chosen to fill series, and some have never been made.", "series": ["The ions of MHBr, in the gas", "The ions of BBrX, in the gas", "The ions of BHX, in the gas", "The ions of BHₙBr, in the gas", "The ions of BH₂₋ₙBrₙ, in the gas", "The ions of BHBrₙ, in the gas"], "method": {"structure": "The lowest form found of the neutral, a doublet, from starts that the learned potential OrbMol-v2 proposed. It was relaxed in ωB97X-D3(BJ), in PySCF.", "cross_section": "The binary-encounter-Bethe (BEB) model of Kim and Rudd (Phys. Rev. A 50, 3954), a formula with no fitted constant, on the binding and kinetic energies of Hartree–Fock orbitals from PySCF 2.15.1. Those are in def2-TZVP. The level with the largest share (94%) of the orbital that ωB97X-D3(BJ)'s ion lacks is moved to ωB97M-V's vertical ionisation energy, as is any that lies above that, and the others keep Hartree–Fock's energies, which are often too deep. The rates depend strongly on those levels, so they're rougher than the peak. It's the total over all the ions that a collision gives, but leaves out excitation followed by autoionisation. Orbitals of like energies are listed together. Atoms beyond Ne have that basis uncontracted, and SBKJC core potentials, after Huo and Kim (Chem. Phys. Lett. 319, 576). Ionisation from those cores is left out.", "on_G₀W₀'s_levels": "The same sum, on ωB97X-D3(BJ)'s orbitals in that basis, with their binding energies from PySCF's G₀W₀ (density-fitted, by analytic continuation), and with no level moved. Each estimates a band of the photoelectron spectrum, without spin–orbit coupling, though beyond about 20 eV a real band often breaks up into satellites. Levels that DFT puts deeper than 40 eV only keep DFT's energies, and are marked so. A level's make-up is Löwdin's, in the free atoms' orbitals. Each spin has levels of its own, which only roughly stand for the ion's multiplets.", "dipole_and_polarisability": "ωB97M-V without its VV10 term, in PySCF, with all electrons in x2c-TZVPPall and diffuse functions. The polarisability is the electronic part alone, from the dipole in small static fields."}, "checks_against_measurements": ["On 13 measured peak cross sections of main-group molecules (etchants, CO2 and halides of Si, Ga, Ge and Sn), BEB on Hartree–Fock's levels is off by a mean of 1.54 Å² (20.6%), and it misses the limits that were set beforehand (20% in values, 50% in their differences, and 85% of those with the right sign). Its mean signed error is -9.8%, and its largest is 3.71 Å². Its differences between related molecules are 38% off, and 10 of the 11 that are clearly not zero have the right sign. On those 13, BEB on G₀W₀'s levels is off by 22.7%, and misses the limits too. On 7 more (alcohols, oxides of nitrogen and C2H2), which are too few to judge, the two are off by 12.5% and 20.6%, or 16.1% and 19.5% with a rough value for SiMe4.", "The rates, and the cross sections away from the peak, aren't checked.", "On 240 measured photoelectron bands up to 20 eV, of 50 small closed-shell molecules with no metal (matched in order), G₀W₀ is off by a mean of 0.24 eV (1.6%) and at most 1.0 eV, which passes the limit of 3% that was set beforehand. On 58 measured first bands of closed shells, many with heavy atoms, G₀W₀ is off by a mean of 0.15 eV (1.3%) and at most 0.5 eV, which passes the limit of 3% that was set beforehand. Radicals' aren't checked.", "On 16 measured polarisabilities (of hydrides, halides, three metallocenes and OsO4), ωB97M-V is off by a mean of 0.31 Å³ (3.6%), which passes the limit of 6% that was set beforehand, as do its trends. It had no case like this one, so this counts as unchecked."], "vertical_ionisation_energy_eV": {"ωB97M-V": 8.47, "PBE0-D3(BJ)": 8.68, "r²SCAN-D4": 8.73, "B2GP-PLYP-D3(BJ)": 8.53, "CCSD(T)": 8.49}, "Hartree–Fock_orbitals_[binding_eV,kinetic_eV,electrons]": [[9.4, 22.9, 1, "moved to the ionisation energy"], [11.8, 18.1, 1], [12.2, 17.3, 2], [12.7, 18.9, 1], [14.1, 20.6, 1], [14.7, 20.3, 1], [17.6, 22.8, 1], [18.8, 24.1, 1], [29.0, 14.2, 2], [209.0, 296.9, 2]], "BEB_cross_section_Å²": {"10 eV": 0.187, "12 eV": 0.433, "15 eV": 1.35, "20 eV": 2.96, "30 eV": 4.96, "50 eV": 6.3, "70 eV": 6.38, "100 eV": 5.97, "200 eV": 4.46, "500 eV": 2.5, "1000 eV": 1.48}, "its_peak": {"eV": 62, "Å²": 6.41}, "BEB_rate_coefficient_for_Maxwellian_electrons_m³_per_s": {"kT = 2 eV": {"value": 2.8e-16, "with_the_methods'_highest_and_lowest_ionisation_energies": [2.4e-16, 2.8e-16]}, "kT = 3 eV": {"value": 1.9e-15, "with_the_methods'_highest_and_lowest_ionisation_energies": [1.8e-15, 1.9e-15]}, "kT = 5 eV": {"value": 1.1e-14, "with_the_methods'_highest_and_lowest_ionisation_energies": [1.1e-14, 1.1e-14]}, "kT = 10 eV": {"value": 5.1e-14, "with_the_methods'_highest_and_lowest_ionisation_energies": [5e-14, 5.1e-14]}}, "on_G₀W₀'s_levels": {"G₀W₀_levels_[binding_eV,kinetic_eV,electrons,make-up]": [[8.7, 23.5, 1, "49% B 2p, 26% Br 4p"], [11.6, 18.4, 1, "88% Br 4p"], [12.1, 18.0, 3, "84% Br 4p"], [13.8, 20.6, 1, "48% Br 4p, 24% B 2p"], [14.1, 20.5, 1, "46% Br 4p, 26% B 2p"], [16.7, 23.8, 1, "33% B 2s, 27% Br 4p"], [17.4, 24.7, 1, "39% B 2s, 25% H 1s"], [25.2, 14.5, 2, "79% Br 4s"], [188.6, 296.5, 2, "100% B 1s", "DFT's"]], "BEB_cross_section_Å²": {"10 eV": 0.138, "12 eV": 0.378, "15 eV": 1.38, "20 eV": 3.08, "30 eV": 5.19, "50 eV": 6.58, "70 eV": 6.65, "100 eV": 6.21, "200 eV": 4.63, "500 eV": 2.59, "1000 eV": 1.54}, "its_peak": {"eV": 62, "Å²": 6.69}, "BEB_rate_coefficient_for_Maxwellian_electrons_m³_per_s": {"kT = 2 eV": 2.5e-16, "kT = 3 eV": 1.9e-15, "kT = 5 eV": 1.1e-14, "kT = 10 eV": 5.3e-14}, "agreement": "Its first level, at 8.75 eV, is 3% above ωB97M-V's vertical ionisation energy. Its peak is 4% above that on Hartree–Fock's levels, and its rate at kT = 3 eV is 2% below theirs."}, "in_ωB97M-V": {"dipole_moment_D": 0.49, "mean_polarisability_Å³": 5.89}, "atoms_in_ωB97X-D3(BJ)_Å": "B 0.000 0.000 0.000; H 0.531 0.296 -1.026; Br 0.754 -1.150 1.267", "run_times": ["ωB97X-D3(BJ) relaxations of a neutral species, with its vibrations, and its single points in four functionals and with spin–orbit coupling, and its ions at that structure, its Hartree–Fock orbitals and its dipole in small fields, in PySCF (3 atoms): 84 s on 4 vCPUs (AMD EPYC).", "ωB97X-D3(BJ) single points of a neutral and its cation, with the neutral's Hartree–Fock orbitals and G0W0 levels, in PySCF (3 atoms): 15 s on 4 vCPUs (AMD EPYC)."]}